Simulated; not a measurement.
{"series": "Displacing an atom A, bonded to 4 X, in crystals AX of the wurtzite structure, with the kick's direction fixed (random direction 6, along [−0.51 0.89 −0.38 −1], 42° from pointing at a bonded neighbour)", "what_changes": "the crystal", "about": "These values are gathered from the members' own records, and the series may have further members that aren't given here. A pair of members is compared in the methods that have both. The methods disagree on it if two put it in opposite orders, each by more than any stated margin, and it's otherwise too close to tell if one is within that margin. Signs are counted likewise. A percentage is null where the mean size is within the margin. Agreement between methods doesn't show that they're right.", "quantities": [{"quantity": "the threshold displacement energy for any lasting damage, in eV", "methods_and_checks": ["Molecular dynamics in r²SCAN, in VASP, from rest, in cells of about 140 to 200 atoms. The damage may be among any of the crystal's elements, and not only the struck one. In tetrahedral semiconductors this method passed its check against measurements. It sets r²SCAN's least threshold for a vacancy and an interstitial, over 10 to 16 directions, against one study's least threshold for each atom, as measured by irradiation with electrons: Si in Si, 10.4 against 12.9 eV (−19%, Loferski and Rappaport, Phys. Rev. 111, 432 (1958)); Ge in Ge, 9.52 against 14.5 eV (−34%, Loferski and Rappaport, Phys. Rev. 111, 432 (1958)); C in diamond, 31.1 against 35 eV (−11%, Phys. Rev. B 14, 3690 (1976)); C in SiC (3C), 18 against 21 eV (−14%, Limoge, C. R. Physique 9, 370 (2008)); As in GaAs, 10.4 against 10 eV (+4%, Barry et al., IEEE Trans. Nucl. Sci. 37, 1726 (1990)); P in InP, 10.4 against 8 eV (+30%, Massarani and Bourgoin, Phys. Rev. B 34, 2470 (1986)); Ga in GaN, 23.7 against 19 eV (+25%, IEEE Trans. Nucl. Sci. (2002)). The median error is 19%, against a pass mark of 25%. Of the 13 pairs whose measured values differ by a factor of 1.5 or more, 11 are in the right order, against a mark of 80%, and the error in their log ratios is 32% of those ratios' size, against a mark of 50%. Our rule for an empty site was changed after InP's first results had been seen. That is 7 of the 14 atoms that were planned, and the rest were left out for their cost and their little use in chips. Indium in InP wasn't among them, as its two measurements disagree (3 to 4 eV, and 6.7), but our 10.4 eV is at least 55% over both, and with 6.7 the pairs' order would just miss its mark. Our damage may be among any element and has to last only a picosecond or less, whereas a measurement is put down to one element, and sees only defects that last far longer."], "members": [{"member": "Al in AlN", "r²SCAN": 49.1}, {"member": "Ga in GaN", "note": "The damage at 39.1 eV lies in a narrow window, since the next stronger kick that was tried, 42.8 eV, left none.", "r²SCAN": 37.4, "PBEsol": 37.4}]}, {"quantity": "the threshold displacement energy for a vacancy and an interstitial, in eV", "methods_and_checks": ["Molecular dynamics in r²SCAN, in VASP, from rest, in cells of about 140 to 200 atoms. The damage may be among any of the crystal's elements, and not only the struck one. In tetrahedral semiconductors this method passed its check against measurements. It sets r²SCAN's least threshold for a vacancy and an interstitial, over 10 to 16 directions, against one study's least threshold for each atom, as measured by irradiation with electrons: Si in Si, 10.4 against 12.9 eV (−19%, Loferski and Rappaport, Phys. Rev. 111, 432 (1958)); Ge in Ge, 9.52 against 14.5 eV (−34%, Loferski and Rappaport, Phys. Rev. 111, 432 (1958)); C in diamond, 31.1 against 35 eV (−11%, Phys. Rev. B 14, 3690 (1976)); C in SiC (3C), 18 against 21 eV (−14%, Limoge, C. R. Physique 9, 370 (2008)); As in GaAs, 10.4 against 10 eV (+4%, Barry et al., IEEE Trans. Nucl. Sci. 37, 1726 (1990)); P in InP, 10.4 against 8 eV (+30%, Massarani and Bourgoin, Phys. Rev. B 34, 2470 (1986)); Ga in GaN, 23.7 against 19 eV (+25%, IEEE Trans. Nucl. Sci. (2002)). The median error is 19%, against a pass mark of 25%. Of the 13 pairs whose measured values differ by a factor of 1.5 or more, 11 are in the right order, against a mark of 80%, and the error in their log ratios is 32% of those ratios' size, against a mark of 50%. Our rule for an empty site was changed after InP's first results had been seen. That is 7 of the 14 atoms that were planned, and the rest were left out for their cost and their little use in chips. Indium in InP wasn't among them, as its two measurements disagree (3 to 4 eV, and 6.7), but our 10.4 eV is at least 55% over both, and with 6.7 the pairs' order would just miss its mark. Our damage may be among any element and has to last only a picosecond or less, whereas a measurement is put down to one element, and sees only defects that last far longer."], "members": [{"member": "Al in AlN", "r²SCAN": 49.1}, {"member": "Ga in GaN", "note": "The damage at 39.1 eV lies in a narrow window, since the next stronger kick that was tried, 42.8 eV, left none.", "r²SCAN": 37.4}]}, {"quantity": "the energy stored in the relaxed damage that the weakest damaging kick leaves, in eV", "methods_and_checks": ["Single points in VASP, without spin, on the damage that r²SCAN's molecular dynamics left, relaxed in r²SCAN. The members' damage may be of different kinds. These energies haven't been checked against measurements."], "members": [{"member": "Al in AlN", "r²SCAN": 11.64, "PBEsol": 11.07, "RPBE": 11.32, "HSE06": 11.54}, {"member": "Ga in GaN", "note": "The damage at 39.1 eV lies in a narrow window, since the next stronger kick that was tried, 42.8 eV, left none.", "r²SCAN": 11.38, "PBEsol": 10.7, "RPBE": 11.02, "HSE06": 11.38}], "agreement": {"margin": 0.2, "all methods": {"on_each_member's_sign": {"agree": 2, "disagree": 0}, "on_each_pair's_order": {"agree": 0, "disagree": 0, "too_close_to_tell": 1}}, "PBEsol against r²SCAN": {"on_each_member's_sign": {"agree": 2, "disagree": 0}, "on_each_pair's_order": {"agree": 1, "disagree": 0}, "mean_difference": -0.625, "mean_absolute_difference_as_percent_of_the_mean_size": 5.4, "mean_absolute_difference_in_changes_between_members_as_percent_of_their_mean_size": 42.3}, "RPBE against r²SCAN": {"on_each_member's_sign": {"agree": 2, "disagree": 0}, "on_each_pair's_order": {"agree": 1, "disagree": 0}, "mean_difference": -0.34, "mean_absolute_difference_as_percent_of_the_mean_size": 3.0, "mean_absolute_difference_in_changes_between_members_as_percent_of_their_mean_size": 15.4}, "HSE06 against r²SCAN": {"on_each_member's_sign": {"agree": 2, "disagree": 0}, "on_each_pair's_order": {"agree": 0, "disagree": 0, "too_close_to_tell": 1}, "mean_difference": -0.05, "mean_absolute_difference_as_percent_of_the_mean_size": 0.4, "mean_absolute_difference_in_changes_between_members_as_percent_of_their_mean_size": 38.5}}}]}